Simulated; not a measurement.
{"formula": "Rb3Pb4F12", "space_group": "Im-3", "property": "magnetic ground state among collinear orders", "method": {"name": "r²SCAN", "program": "dft", "known_error": "On oxides and halides that come out as metals without a U in our tests, it told rightly whether a magnet has a net moment or is an antiferromagnet in 25 of 44, and gave moments to 32 of 38 that have no magnetic order. Its competing phases and elements may have used any of our builds. Put on one zero, their energies agreed within 0.13 meV per atom in nine of ten, but about one magnetic run in fifty ended in another state."}, "notes": ["The values leave out spin–orbit coupling."], "caution": "Some of these results are doubtful; see the notes after them.", "structure": {"cell": {"a": 9.345}, "sites": [["Rb", "6b", 0, 0.5, 0.5], ["Pb", "8c", 0.25, 0.25, 0.25], ["F", "24g", 0, 0.2315, 0.294]], "relaxed_in": "r²SCAN", "starting_structure": "a calculated one from the Alexandria database"}, "values": {"magnetic_order": "none", "kind_of_order_is_decided_in_this_method": true, "net_moment_μB_per_formula_unit": 0.0}, "ground_state": {"method": "r²SCAN", "program": "dft", "energy_above_hull_meV_per_atom": 61}, "notes_on_the_results": {"notes": ["No moments survive from a start with parallel spins.", "In our runs, under 1% of the halogen-rich crystals that began from a measured structure were metals without moments. So the real crystal may distort, split its valences or take moments, and have a gap, though HSE06 seldom opened one in such a metal's own structure."]}}